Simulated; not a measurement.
{"material": "amorphous C₆₁B₂₄N₁₅ at 3.048 g/cm³", "nominal_atomic_percent": {"B": 24.0, "C": 61.0, "N": 15.0}, "how_its_cells_were_made": "Learned potentials (NEPs) cooled 6 melts of about 101 atoms (starting temperature 4800 to 5400 K) at 10 to 180 K/ps, at the stated density. Of several coolings of each, the amorphous one of lowest energy was annealed by the learned potential PET-MAD. The amorphous ones were 4 from NEP89. VASP, in r²SCAN+rVV10 without spin, then relaxed each glass's atoms at 0 K. Springs hindered gas molecules from forming while it was hot. The density is an input. So fast a quench leaves far more dangling bonds than a real film has, and the composition may really crystallise or unmix.", "cell": "Number 1 of 4. One cell's values scatter about the glass's.", "atoms_in_the_cell": {"B": 25, "C": 62, "N": 15}, "structure": {"method": "A learned potential's quench, last relaxed in r²SCAN+rVV10 by our DFT code.", "cubic_cell_side_angstrom": 8.739, "positions_angstrom": {"B": [[2.55, 1.91, 4.56], [0.12, 6.75, 2.87], [3.28, 0.86, 6.52], [2.24, 6.02, 4.15], [2.19, 6.36, 1.45], [6.6, 7.35, 4.42], [6.64, 5.73, 6.11], [2.77, 2.43, 0.52], [3.12, 3.01, 7.63], [5.1, 5.13, 3.95], [3.16, 3.88, 3.5], [1.17, 4.67, 1.88], [1.7, 3.94, 5.28], [7.54, 2.63, 8.37], [0.6, 2.76, 3.38], [2.43, 8.42, 0.13], [0.6, 6.81, 8.4], [0.74, 0.83, 6.3], [8.34, 4.96, 4.24], [4.42, 7.23, 0.47], [6.93, 1.92, 6.14], [2.23, 0.98, 2.21], [4.52, 0.81, 0.84], [7.01, 6.76, 0.5], [5.32, 1.46, 8.03]], "C": [[0.8, 8.28, 5.22], [5.21, 8.53, 8.57], [4.08, 3.02, 1.17], [6.32, 7.21, 5.99], [1.52, 6.27, 7.17], [1.87, 5.06, 8.03], [7.95, 5.35, 6.93], [7.85, 6.48, 7.93], [1.08, 3.77, 7.59], [5.96, 4.74, 5.28], [8.52, 1.62, 4.13], [0.23, 0.58, 7.87], [7.17, 1.62, 3.41], [3.38, 4.55, 8.07], [0.38, 8.26, 2.74], [6.72, 0.32, 1.47], [4.04, 1.66, 3.62], [6.05, 8.44, 2.46], [2.2, 7.48, 5.06], [4.01, 6.5, 6.62], [1.59, 3.23, 1.33], [7.82, 3.15, 6.0], [7.23, 3.93, 4.85], [6.32, 4.08, 1.78], [4.32, 8.69, 5.26], [1.95, 3.16, 6.52], [0.47, 5.93, 6.17], [5.23, 2.17, 0.74], [6.44, 2.87, 4.03], [4.21, 5.09, 6.95], [6.31, 0.28, 3.76], [4.91, 7.6, 6.15], [0.39, 0.05, 1.46], [2.6, 7.09, 6.53], [1.23, 2.87, 8.72], [0.01, 1.45, 1.37], [0.84, 8.3, 0.14], [7.32, 1.61, 1.87], [5.02, 4.2, 6.23], [5.62, 7.07, 2.37], [5.54, 3.71, 3.11], [6.61, 2.75, 1.01], [5.12, 0.95, 4.5], [7.58, 4.85, 2.08], [4.88, 2.8, 6.12], [2.94, 0.68, 3.51], [5.32, 4.96, 1.07], [6.72, 8.35, 0.19], [7.51, 0.16, 7.73], [1.1, 2.1, 2.13], [0.36, 0.24, 3.95], [4.21, 4.36, 0.6], [4.21, 2.98, 2.77], [7.52, 7.63, 6.79], [4.2, 2.01, 7.07], [5.73, 2.11, 5.17], [2.04, 1.67, 6.03], [8.61, 7.2, 5.6], [0.16, 1.86, 8.69], [3.17, 8.41, 4.52], [4.41, 7.8, 7.54], [5.53, 6.38, 1.05]], "N": [[3.51, 5.14, 4.02], [8.02, 6.58, 4.26], [7.83, 6.11, 1.81], [8.65, 4.25, 2.82], [6.77, 1.47, 7.52], [3.0, 0.91, 0.88], [1.93, 3.2, 4.05], [3.05, 8.35, 7.39], [8.25, 3.87, 7.27], [3.1, 7.28, 0.91], [1.6, 6.02, 2.75], [5.61, 6.52, 3.55], [1.31, 5.56, 0.58], [0.94, 5.14, 5.04], [8.33, 1.76, 5.59]]}}, "density": {"method": "It's an input.", "g_per_cm3": 3.05}, "pressure": {"method": "The static pressure at that density, in r²SCAN+rVV10 by our DFT code.", "known_error": "It was within 1.5 GPa of VASP's in 19 films. It depends on the quench, and isn't a prediction of a deposited film's stress.", "caution": "Some of these results are doubtful; see the notes after them.", "gpa": 11.1, "notes_on_the_results": {"caution": ["At this density the quenched network is strongly compressed, so the values below aren't those of a film that is free of stress."]}}, "thermal_conductivity": {"method": "Calculated by the harmonic theory of Allen and Feldman, in r²SCAN+rVV10 without spin, by our plane-wave PAW DFT code. That relaxed the cell's atoms again at its volume, to 0.003 eV/Å, and found its force constants by perturbation theory, at 500 eV and the k-point (¼, ¼, ¼). They were interpolated to 4×4×4 wavevectors, with the long-ranged forces of the Born charges. A mode's diffusivity sums its couplings to the others by the heat flux, and we gave that sum's delta function a Gaussian's standard deviation of 2.7 meV, which is four spacings of the lower half of the modes. The modes have Bose–Einstein statistics, and the structure is frozen at every temperature. Anharmonicity, the long free paths of sound waves, any electrons' heat and a film's interfaces are left out.", "known_error": "It failed its check, and can read far too low. For 17 films of silicon nitride, silicon and carbon at room temperature, it gave a median 0.7 of the measured value, and 0.4 to 1.0 for eight in ten. It told them apart no better than one constant does. Hydrogenated silicon came out at a third of the measured value, and a bulk diamond-like carbon at under a tenth. Three carbon films read 0.8 to 1.5 at room temperature, and 0.4 to 0.9 at 100 K.", "cautions": ["Some of these results are doubtful; see the notes after them."], "at_300_k_w_per_m_k": 2.12, "along_x_y_and_z_at_300_k_w_per_m_k": [1.96, 2.29, 2.12], "by_temperature_w_per_m_k": {"100 K": 0.462, "150 K": 0.906, "200 K": 1.36, "250 K": 1.77, "300 K": 2.12, "400 K": 2.65, "500 K": 2.99, "600 K": 3.21}, "notes_on_the_results": {"cautions": ["In this cell, halving or doubling the Gaussian changes the value at 300 K by 14%.", "In this cell, halving or doubling the Gaussian changes the value at 100 K by 44%."]}}, "dielectric_response": {"method": "Perturbation theory in r²SCAN+rVV10 by our DFT code, on a shifted 2×2×2 mesh, with the ions' part from the harmonic modes at Γ. One soft mode can dominate that part in a cell.", "known_error": "These weren't checked against measurements, and defect levels in a quenched cell's gap can inflate them. In 16 cells the electronic constant was a median 7% above that of a method in VASP, and the static one 11%. In this cell, the program warned that the k-points may be too few for this response.", "electronic_dielectric_constant": 10.0, "static_dielectric_constant": 13.7, "mean_born_charges_e": {"B": 1.57, "C": -0.17, "N": -1.92}}, "notes_on_the_results": {"remarks": ["2 of the 6 melts ended with crystallites or stacked layers, and are left out."]}, "run_times": ["r²SCAN+rVV10 relaxation, perturbation theory with a field and Allen–Feldman sums in our DFT code (102 atoms): 406 s on 16 vCPUs (AMD EPYC)."]}